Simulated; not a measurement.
{"film": "amorphous In–Ga oxide (In:Ga = 1:2)", "defect": "a doubly ionised oxygen vacancy", "series": "Oxygen vacancies in whole cells of amorphous In–Ga–Zn oxides, from film to film", "method": "Plane-wave PAW DFT in our DFT code, at the one k-point (¼, ¼, ¼) and at the film's own fixed lattice. r²SCAN found the structures, with the middle of a smooth cutoff at 330 eV in the searches and then at 540 eV. HSE06, DD-PBE0 and HISS are single points at those structures, at 510 eV. DD-PBE0 has 1/ε∞ = 0.284 of exact exchange, by the film's calculated ε∞, and HISS is a double range-separated hybrid. An even number of electrons was relaxed without spin, and then tested for a lower magnetic state in r²SCAN, but not in the hybrids. \"HSE06, relaxed\" has each structure converged again in HSE06. The search alone was at the k-point (½, ½, ½). A site is named by the metals about its O in the perfect film. A vacancy's site is the O's place that is left over when all O are matched to those by the least movement. The vacancy was relaxed at every O, and again with each near O halfway into it. Further starts came from a learned potential, which relaxed nine hard shakes at every O, and annealed the 16 lowest sites for 16 ps at up to 900 K. The neutral vacancy was relaxed at every O and about the lowest ionised forms, with metals drawn together, but had no anneal of its own, which may raise the level. A neutral form counts only if it keeps its electrons, though one that gives them to the conduction band may lie lower. A minimum or a hop wasn't kept if its atoms that move over 0.5 Å (16 or more, for a neutral form) form a chain across the cell, and so join their own images. A glass can relax for good when it's disturbed. So at low or limiting minima the defect was undone and the film relaxed, and any gain of over 0.05 eV was added back there, and at each minimum that is nearer to that film than to the first. That test can miss a gain, so a low site may still owe some of its depth to one. It can also find a gain that a form hadn't taken, which puts that form too high. A vacancy's O was put back in its own place and in other holes, 24 of them for the lowest sites. A minimum's chain across the cell was counted from the first film. But once the search had ended, up to two refused minima of charge +2 were tested further, if they lay over 0.05 eV under the lowest and had no chain as counted from a film that had relaxed for good. Each was kept if it stayed that low after more tests for a gain, and also after allowing for its change against plain vacancies in a cell four times as large. A gain that those tests found was also added back at any kept minimum that is nearer to its film than to every earlier one. The table's energies are r²SCAN single points at 540 eV on the search's structures. An O's lowest minimum may also be one that the search for hops came upon, and the low sites were searched hardest. The cell's lowest were relaxed again at 540 eV. A linear fit of ours, of the hybrids' energies to interatomic distances, then picked any further minima of charge +2 that a hybrid might put under the lowest, and up to three of those were converged too. One was passed over if it lay in another relaxed film, or if its own or a neighbour's undoing showed a gain in r²SCAN, or by that fit one of over half its depth in a hybrid. No value is the fit's. A formation energy has the Fermi level at the same method's conduction edge, with the atoms at rest, counts O from ½O₂ and H from ½H₂, and has Kumagai and Oba's correction for a charge's images, as the mean over the cell's converged structures at that charge. The level is the Fermi level at which the lowest forms that were found at the two charges tie, wherever they lie in the cell. It's counted from that edge, so one in the gap is negative. Lengths, charges and harmonic wavenumbers are r²SCAN's. In, Ga and Zn count as bonded to O within 2.65, 2.35 and 2.5 Å, and to H within 2.45, 2.2 and 2.25. A bond to O is broken or made if it passes that by 0.15 Å on both sides.", "film's_making": "The film is modelled by 8 cubic, periodic and stoichiometric cells of 180 atoms, with no surface and no hydrogen of their own. A learned potential cooled each from a melt, at 10 K/ps from 1,900 to 700 K, at no pressure. r²SCAN relaxed the cells to zero pressure, though a cube keeps a shear stress of about 1 GPa, and aged them: it put a vacancy (neutral, and +2) or a proton at each O, or a hydride beside each metal atom, relaxed, undid that and relaxed again, and kept any form that was over 0.04 eV lower with no O–O or metal–metal bond. A wider search can still find lower ones. A sputtered or ALD film isn't made so, and its structure may differ.", "known_errors": "In six cells of different compositions, r²SCAN's search for the ionised vacancy went on with more starts at every O, about 65% more hops and a longer anneal at 1,000 K, which lowered the lowest site in two, by 0.05 and 0.15 eV (2 and 10% of the long-range barrier). None of those cells was of lowered density. A minimum that is nearer to several relaxed films than to the first takes the greatest of their gains, which may be too much. At the search's own sites every method takes r²SCAN's gain, which the lowest has in about a third of the cells. Some of a site's depth in a hybrid may be a gain of the film's that r²SCAN lacks. The remaining tests were of defects at single sites in such films. Forms in five compositions were relaxed again in cells eight times as large, in r²SCAN at the lower cutoff and with no new search. Some bare vacancies then gave their electrons to the band, and fell by 0.4 to 1.5 eV (30% of r²SCAN's gap or more), so the small cell can hold forms that a film wouldn't. They were all three neutral ones whose filled level lay within 0.3 eV of the conduction edge, three of 13 from there to 0.7, and seven of nine at +1 within 0.6, but none of 13 deeper forms. With electrons kept at the defect, 39 levels moved by 0.05 eV (root mean square; 4% of that gap), and 81 formation energies by 0.06, but 20 others, in which more than five atoms move over 0.5 Å, by 0.18 (15%). At the same structures, 16 r²SCAN levels differed in VASP by 0.04 eV, and 40 formation energies by 0.07 (root mean squares; 3 and 5% of the gap). From each method's conduction edge, 29 levels lay on average 0.57 eV higher in r²SCAN than in the RPA with G₀W₀'s edge, and 0.40 higher in HSE06 (19 and 14% of G₀W₀'s gap). DD-PBE0's and HISS's differed from the RPA's by 2 and 5% of it (root mean squares), though their gaps are 17% wider.", "lab_check": "We found no measured thermodynamic level or formation energy of this defect in an amorphous film, so those and their trends with composition are unchecked. In crystalline ZnO, each method makes the vacancy deep, with no stable +1 charge, as is observed. Its filled level's depth there was 32% (1.0 eV) less than its absorption peak's energy in HSE06, which misses our bar of 0.8 eV, and 9 to 11% less in DD-PBE0 and HISS. With no bar set, 53 neutral vacancies' filled levels in amorphous InGaZnO₄ were compared with the mean optical depths of states in two sorts of transistor, which were put down to vacancies only by comparison with DFT. On average HSE06's were 17 and 31% too shallow, DD-PBE0's 36 and 13% too deep, and HISS's within 15%. HSE06's gap of amorphous InGaZnO₄ is 21% under measured ones, and DD-PBE0's and HISS's are 8 to 9% over.", "cell": {"name": "cell 2", "atoms": "In24 Ga48 O108", "side_Å": 13.1, "film's_density_g/cm³": 5.82, "defects_per_cm³": "4e+20"}, "table_in_r²SCAN": {"columns": "the O that was taken out and its metals; after a plain relaxation, the O whose place is vacant, the furthest move of an atom in Å and the energy; and the energy of the lowest minimum that was found with the first O's place vacant. Energies are in eV, over the table's lowest.", "rows": ["72 In2Ga2 104 1.8 0.97 1.55", "73 In2Ga 73 0.8 1.01 0.83", "74 InGa2 103 3.0 1.12 none", "75 In2Ga 159 1.8 0.58 none", "76 Ga3 76 0.9 0.58 0.38", "77 InGa2 77 0.7 1.53 1.31", "78 In3Ga 78 0.6 0.58 0.22", "79 In2Ga 79 0.6 0.89 0.00", "80 InGa2 80 0.8 1.65 1.65", "81 In2Ga 85 1.8 1.08 1.49", "82 InGa2 82 1.2 2.86 2.86", "83 InGa2 83 0.5 1.69 1.69", "84 In2Ga2 84 0.9 1.55 1.55", "85 In2Ga 160 1.9 0.50 0.63", "86 In2Ga2 86 0.6 1.83 1.35", "87 In2Ga 87 0.9 2.52 2.34", "88 Ga3 88 1.4 1.25 1.23", "89 In2Ga 89 1.0 1.75 1.61", "90 InGa2 90 0.8 1.98 1.93", "91 InGa2 91 0.8 1.68 1.59", "92 InGa3 92 0.5 1.64 1.56", "93 Ga2 93 1.2 0.50 0.39", "94 Ga3 94 1.3 0.95 0.95", "95 Ga3 95 0.6 2.34 2.34", "96 In2Ga 96 1.0 1.84 1.53", "97 In2Ga 97 1.3 0.86 0.45", "98 Ga3 98 0.7 0.92 0.92", "99 In3Ga 99 1.4 1.55 1.50", "100 In2Ga 100 0.7 2.04 2.04", "101 InGa2 101 1.2 2.05 1.29", "102 Ga3 102 0.7 2.20 2.14", "103 InGa2 103 0.6 1.12 0.93", "104 In2Ga 104 1.0 0.97 0.51", "105 In2Ga2 105 0.8 2.77 1.62", "106 In2Ga 106 1.3 0.80 0.80", "107 InGa2 107 1.1 0.71 0.52", "108 Ga3 108 0.9 2.89 2.60", "109 InGa2 109 1.4 3.08 3.08", "110 In2Ga2 110 0.8 1.26 1.01", "111 InGa2 120 2.4 0.99 4.12", "112 Ga3 112 1.2 3.07 3.07", "113 Ga3 113 0.9 0.66 0.23", "114 In2Ga 114 1.1 1.47 1.18", "115 Ga3 115 1.4 1.39 1.35", "116 In2Ga 116 1.1 1.11 1.11", "117 Ga3 94 1.3 0.95 0.58", "118 In2Ga2 118 0.9 1.25 0.79", "119 InGa2 119 0.6 2.52 2.52", "120 In2Ga 120 0.9 0.99 0.99", "121 Ga3 121 1.0 2.06 1.04", "122 Ga3 122 0.8 0.94 0.60", "123 Ga3 123 1.1 0.89 0.65", "124 InGa2 124 0.7 2.72 1.98", "125 InGa2 85 1.5 1.27 1.23", "126 InGa2 98 1.7 1.57 1.31", "127 In2Ga2 127 0.4 1.68 1.24", "128 In2Ga 128 0.7 1.08 1.08", "129 Ga3 129 0.8 2.89 1.20", "130 In3Ga 130 0.8 1.35 0.84", "131 In2Ga2 93 1.9 1.68 none", "132 In2Ga 132 0.6 1.29 1.22", "133 In2Ga 133 0.7 2.59 2.57", "134 In2Ga2 134 0.6 0.79 0.51", "135 In2Ga 135 0.9 2.52 2.51", "136 In2Ga2 136 1.2 2.15 2.15", "137 In3Ga 137 0.5 1.51 1.51", "138 In2Ga 138 1.3 2.02 2.02", "139 InGa2 106 1.5 1.40 1.19", "140 Ga3 140 1.0 1.06 0.80", "141 Ga2 141 1.5 0.60 0.60", "142 InGa2 142 1.1 2.00 2.00", "143 InGa2 143 1.0 1.81 1.22", "144 InGa2 144 1.1 1.54 1.51", "145 InGa2 145 1.0 1.71 1.71", "146 In2Ga2 146 0.9 1.43 1.43", "147 Ga3 147 0.9 1.99 1.99", "148 Ga3 148 0.8 1.87 1.87", "149 Ga3 141 1.7 1.98 none", "150 Ga3 160 2.7 0.50 2.99", "151 InGa2 151 1.7 1.51 1.27", "152 Ga3 152 0.5 2.22 1.85", "153 InGa2 140 1.6 1.86 none", "154 In2Ga2 154 0.7 3.08 2.50", "155 Ga3 155 1.2 1.76 1.57", "156 In2Ga2 156 1.1 1.51 1.51", "157 InGa2 157 1.0 2.36 2.36", "158 InGa2 158 0.9 1.62 1.62", "159 In4 159 1.5 0.97 0.58", "160 InGa2 160 1.4 0.46 0.46", "161 InGa2 161 1.0 1.64 1.64", "162 Ga3 162 0.8 1.33 1.33", "163 Ga3 163 1.3 1.71 1.71", "164 In2Ga 164 0.5 2.58 2.23", "165 In2Ga2 165 0.7 1.31 0.93", "166 Ga4 166 0.6 1.37 1.33", "167 In2Ga 167 1.3 1.57 1.57", "168 InGa2 168 1.1 2.60 2.60", "169 InGa2 169 1.0 1.09 0.97", "170 InGa2 170 0.6 1.77 1.77", "171 Ga3 106 2.4 0.80 2.06", "172 In2Ga2 172 0.9 1.65 1.65", "173 InGa2 173 0.7 3.40 3.40", "174 InGa2 174 1.1 0.85 0.79", "175 InGa2 160 2.2 0.46 none", "176 Ga3 116 1.8 1.11 1.73", "177 In2Ga2 177 0.5 0.86 0.86", "178 InGa2 178 0.9 2.02 1.94", "179 In3Ga 78 2.1 0.63 1.35"], "after_a_plain_relaxation": {"mean_eV": 1.55, "standard_deviation_eV": 0.69, "mean_by_metals_eV": {"In3Ga": "1.12 at 5 sites", "In2Ga": "1.46 at 22 sites", "Ga3": "1.55 at 26 sites", "In2Ga2": "1.61 at 16 sites", "InGa2": "1.72 at 34 sites"}}}, "cell's_gap_eV": {"r²SCAN": 1.99, "HSE06": 3.05, "DD-PBE0": 4.08, "HISS": 4.0, "HSE06, relaxed": 3.09}, "lowest_at_charge_+2": [{"site": "O 79 (In2Ga)", "its_metals_in_the_perfect_film_(and_how_many_O_each_has)": "Ga at 1.83 Å (4 O), In at 2.06 Å (5 O), In at 2.09 Å (5 O)", "film's_change": {"furthest_move": "O by 1.77 Å", "move_over_0.5_Å": "10 O, 5 In and 2 Ga", "bonds_broken": "10 In–O and 4 Ga–O", "bonds_made": "7 In–O and 2 Ga–O"}, "atoms_within_3.5_Å_xyz": "Ga -1.04 -0.38 1.32; O -0.52 -1.81 0.22; O 2.07 -0.75 -0.40; O 0.48 0.21 2.22; In 2.01 0.77 0.93; In 0.56 -1.73 -1.56; O -2.05 1.02 0.71; O 1.26 2.10 -0.53; O -1.23 -0.98 -2.50; O -1.79 -1.47 2.62", "formation_energy_eV": {"r²SCAN": 2.44, "HSE06": 2.55, "DD-PBE0": 3.46, "HISS": 3.47, "HSE06, relaxed": 2.54}, "notes": ["Here or in a minimum beside it the film itself has relaxed for good, for which 0.15 eV, from the search, was added to every method's energy."]}, {"site": "O 79 (In2Ga)", "its_metals_in_the_perfect_film_(and_how_many_O_each_has)": "Ga at 1.83 Å (4 O), In at 2.06 Å (5 O), In at 2.09 Å (5 O)", "film's_change": {"furthest_move": "O by 1.77 Å", "move_over_0.5_Å": "11 O, 6 In and 3 Ga", "bonds_broken": "10 In–O and 5 Ga–O", "bonds_made": "8 In–O and 5 Ga–O"}, "atoms_within_3.5_Å_xyz": "Ga -1.05 -0.37 1.30; O -0.53 -1.80 0.20; O 2.08 -0.74 -0.40; O 0.48 0.20 2.19; In 2.00 0.79 0.91; In 0.55 -1.70 -1.57; O -2.07 1.04 0.69; O 1.24 2.11 -0.56; O -1.24 -0.86 -2.47; O -1.79 -1.46 2.60", "formation_energy_eV": {"r²SCAN": 2.58, "HSE06": 2.65, "DD-PBE0": 3.56, "HISS": 3.53, "HSE06, relaxed": 2.7}, "notes": ["Here or in a minimum beside it the film itself has relaxed for good, for which 0.15 eV, from the search, was added to every method's energy."]}], "lowest_at_charge_0,_from_226_starts": [{"site": "O 85 (In2Ga)", "trapped_electrons": {"of_the_highest_filled_level": "In with 3 O has 34% (and gains 0.91 e), In with 5 O has 9% (and gains 0.22 e)", "closest_of_those_metals": "In–In at 2.96 Å, against 3.18 in the perfect film"}, "film's_change": {"furthest_move": "Ga by 0.72 Å", "move_over_0.5_Å": "1 Ga, 1 In and 2 O", "bonds_broken": "2 In–O and 1 Ga–O", "bonds_made": "1 In–O"}, "atoms_within_3.5_Å_xyz": "In -0.87 -0.21 1.39; In 1.39 1.40 0.38; O 2.22 0.16 -1.07; O -1.44 -2.00 -0.16; Ga -1.34 -1.35 -1.86; O 0.01 2.68 -0.63; O -2.01 0.43 -1.85; Ga 1.47 -0.05 -2.69; O 2.01 -2.31 0.54; Ga -1.31 2.23 -1.80; O 0.09 -1.29 -2.96; O 1.13 2.16 2.33; Ga 3.30 -1.02 0.06; O -3.37 0.55 0.63", "formation_energy_eV": {"r²SCAN": 2.76, "HSE06": 2.45, "DD-PBE0": 2.48, "HISS": 2.68, "HSE06, relaxed": 2.45}}, {"site": "O 85 (In2Ga)", "trapped_electrons": {"of_the_highest_filled_level": "In with 3 O has 33% (and gains 0.90 e), In with 5 O has 9% (and gains 0.22 e)", "closest_of_those_metals": "In–In at 2.92 Å, against 3.18 in the perfect film"}, "film's_change": {"furthest_move": "Ga by 0.71 Å", "move_over_0.5_Å": "1 Ga, 1 O and 1 In", "bonds_broken": "1 In–O", "bonds_made": "1 In–O"}, "atoms_within_3.5_Å_xyz": "In -0.80 -0.22 1.47; In 1.42 1.42 0.51; O 2.20 0.18 -0.99; O -1.45 -2.00 -0.14; Ga -1.34 -1.34 -1.83; O 0.02 2.69 -0.56; O -2.01 0.45 -1.83; Ga 1.47 -0.02 -2.62; O 1.99 -2.33 0.54; Ga -1.26 2.23 -1.77; O 0.08 -1.25 -2.95; Ga 3.28 -1.03 0.09; O 1.16 2.06 2.52; O 0.43 1.45 -3.13", "formation_energy_eV": {"r²SCAN": 2.77, "HSE06": 2.5, "DD-PBE0": 2.55, "HISS": 2.81, "HSE06, relaxed": 2.45}}], "level_(+2/0)_from_the_conduction_edge_eV": {"r²SCAN": 0.16, "HSE06": -0.05, "DD-PBE0": -0.49, "HISS": -0.4, "HSE06, relaxed": -0.05}, "methods_agree_on_its_sign": false, "notes": ["The defect was undone at 65 minima of charge +2, and gains of up to 0.15 eV were added back at 18 of all 542."], "run_times": ["rough r²SCAN relaxations of a search, in our DFT code, 135 runs (179 atoms): 99 to 1,953 s each on 4 vCPUs (AMD EPYC, Intel Xeon).", "relaxations with a learned potential, and not DFT, 2 runs (179 atoms): 124 to 131 s each on one shared H100.", "anneals by molecular dynamics, and relaxations with a learned potential, and not DFT, 2 runs (179 atoms): 324 to 376 s each on one shared H100.", "r²SCAN single points at the search's sites, with the search for lower states, in our DFT code, 7 runs (179 atoms): 81 to 124 s each on one H100.", "r²SCAN relaxation and single point, in our DFT code, 10 runs (179 to 180 atoms): 179 to 845 s each on 8 vCPUs (AMD EPYC, Intel Xeon).", "single points in HSE06, DD-PBE0, HISS, with the search for lower states, in our DFT code, 22 runs (179 to 180 atoms): 41 to 74 s each on one H100.", "HSE06 relaxation and single point, in our DFT code, 10 runs (179 to 180 atoms): 23 to 42 s each on one H100.", "rough r²SCAN relaxations of a search, in our DFT code (180 atoms): 43 s on 8 vCPUs (AMD EPYC).", "single points in r²SCAN, HSE06, DD-PBE0, HISS, with the search for lower states, in our DFT code (180 atoms): 136 s on one H100.", "single points in HSE06, with the search for lower states, in our DFT code (180 atoms): 40 s on one H100.", "the whole cell's rough r²SCAN force constants, by finite differences, in our DFT code, 19 runs (179 atoms): 137 to 196 s each on one H100.", "r²SCAN saddle search and single point, in our DFT code, 12 runs (179 atoms): 204 to 495 s each on 8 vCPUs (AMD EPYC, Intel Xeon).", "HSE06 saddle search and single point, in our DFT code, 12 runs (179 atoms): 31 to 37 s each on one H100.", "the molecule O₂ in each method, in our DFT code (2 atoms): 44 s on one H200."]}